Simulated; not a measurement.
{"formula": "VWFe2", "space_group": "P4/mmm", "property": "relaxed structure and formation energy", "method": {"name": "r²SCAN", "program": "dft", "known_error": "On magnetic metals in our tests, it missed measured formation enthalpies by 0.08 eV per atom and volumes by 2% on average. Its competing phases and elements may have used any of our builds. Put on one zero, their energies agreed within 0.13 meV per atom in nine of ten, but about one magnetic run in fifty ended in another state."}, "notes": ["A learned potential took the relaxation's first steps, and DFT finished it. No distortion of lower symmetry was looked for, except any that an order of spins or orbitals brings, so the crystal may be unstable against one.", "The values with spin–orbit coupling rest on a further run, with no atom moved and the spins started along c. All the others leave it out.", "The hull is built from a list of measured and predicted phases of these elements, in the same method. Most of those were relaxed by a learned potential and then loosely by DFT, which in a few left the potential's cell as it was.", "In our tests the cohesive energies of 22 transition metals missed by 0.4 eV per atom on average, and a compound carries its elements' errors in proportion.", "The states at the Fermi level are averaged over about 0.1 eV.", "The formation energy is relative to bcc V, bcc W and ferromagnetic bcc Fe.", "Our list of phases has no other structure of this formula, so none was compared.", "r²SCAN puts the magnetic metals Cr, Fe and Co too low in energy beside many of their compounds, so one that has been made can seem unstable, most of all where that element is among its competing phases. In our tests, the formation energies of CoSb, Co₂P, Zr₂Co, HfCo₂, FeGe, FeSi and Cr₃Si lay about 0.1 to 0.2 eV per atom above measured ones, but those of Pt's alloys with Cr or Fe (CrPt₃, FePt, FePt₃ and Fe₃Pt) lay about as far below.", "r²SCAN can give a metal moments that are too large, or that the real one lacks, and can choose the wrong order."], "structure": {"cell": {"a": 2.961, "c": 5.995}, "sites": [["V", "1a", 0, 0, 0], ["W", "1b", 0, 0, 0.5], ["Fe", "2h", 0.5, 0.5, 0.2355]], "relaxed_in": "r²SCAN", "before_relaxation": {"source": "a calculated one from the Alexandria database", "space_group": "P4/mmm", "cell": {"a": 2.775, "c": 6.459}, "sites": [["V", "1a", 0, 0, 0], ["W", "1b", 0, 0, 0.5], ["Fe", "2h", 0.5, 0.5, 0.2157]]}}, "values": {"formation_energy_eV_per_atom": 0.091, "energy_above_hull_meV_per_atom": 198, "cohesive_energy_eV_per_atom": 5.4, "band_gap_eV": 0.0, "states_at_fermi_level_per_eV_per_atom": 0.79, "unenhanced_sommerfeld_coefficient_mJ_per_K2_per_mol_of_atoms": 1.87, "density_g_per_cm3": 10.95, "volume_Å3_per_atom": 13.14, "magnetic_order": "ferrimagnetic", "kind_of_order_is_decided_in_this_method": true, "net_moment_μB_per_formula_unit": 3.17, "formation_energy_with_spin_orbit_eV_per_atom": 0.096, "band_gap_with_spin_orbit_eV": 0.0, "states_at_fermi_level_with_spin_orbit_per_eV_per_atom": 0.82, "dimensions_of_bonding": 3, "is_polar": false, "nearest_neighbours_Å": {"V–Fe": 2.53, "W–Fe": 2.63}, "neighbours": {"V": "8 Fe at 2.53 Å, 4 V at 2.96 Å and 2 W at 3.00 Å", "W": "8 Fe at 2.63 Å, 4 W at 2.96 Å and 2 V at 3.00 Å", "Fe": "4 V at 2.53 Å, 4 W at 2.63 Å and 5 Fe (1 at 2.82 and 4 at 2.96 Å)"}, "lowest_mixture_of_other_formulas": [{"formula": "VFe3", "space_group": "Immm", "share_of_atoms": 0.571, "formation_energy_eV_per_atom": -0.115, "structure_is_from": "our own calculations"}, {"formula": "V2W7", "space_group": "P-3m1", "share_of_atoms": 0.321, "formation_energy_eV_per_atom": -0.087, "structure_is_by_analogy": true}, {"formula": "VFe2", "space_group": "I4/mmm", "share_of_atoms": 0.107, "formation_energy_eV_per_atom": -0.127, "structure_is_by_analogy": true}], "energy_above_that_mixture_meV_per_atom": 198}, "run_times": {"relaxation_and_ground_state": ["The learned potential PET-OMat, first guess at the structure, which DFT may not use (4 atoms): 9 s on 4 vCPUs (AMD EPYC).", "r²SCAN single point, 3 runs (4 atoms, spin-polarised): from 10 s (192 k-points) to 19 s (768 k-points, light settings) on 4 vCPUs (AMD EPYC), summing to 42 s.", "r²SCAN relaxation, 2 runs (4 atoms, spin-polarised): 18 s (810 k-points, 5 steps) and 20 s (768 k-points, 7 steps) on 4 vCPUs (AMD EPYC).", "r²SCAN relaxation, 3 runs (spin-polarised): from 14 s (8 atoms, 400 k-points, 7 steps) to 27 s (8 atoms, 864 k-points, 5 steps) on 16 vCPUs (AMD EPYC), summing to 57 s.", "r²SCAN single point, 18 runs (light settings): from 5 s (4 atoms, 576 k-points) to 22 s (8 atoms, 288 k-points, spin-polarised) on 4 vCPUs (AMD EPYC), summing to 3.8 min.", "r²SCAN single point (8 atoms, 864 k-points, spin-polarised): 16 s on 16 vCPUs (AMD EPYC).", "r²SCAN single point with band energies (4 atoms, 3,872 k-points, bands at 364 k-points, spin-polarised): 14 s on 16 vCPUs (AMD EPYC).", "r²SCAN single point with density of states (4 atoms, 2,744 k-points, spin-polarised): 22 s on 4 vCPUs (AMD EPYC).", "r²SCAN+SOC single point with density of states (4 atoms, 2,744 k-points): 19 s on 16 vCPUs (AMD EPYC).", "Together these used 51 vCPU-minutes."]}}